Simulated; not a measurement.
{"formula": "MgSO3", "space_group": "P2_1/c", "property": "spin–orbit splittings at the band edges", "method": {"name": "r²SCAN with spin–orbit coupling", "program": "dft", "known_error": "In our tests on 11 semiconductors with no atom heavier than tellurium, r²SCAN's split-off energies were typically 5% under the measured ones (in Carrier and Wei, arXiv:cond-mat/0403409), while its gaps are usually too narrow, and its spin splittings have had only one test against measurement (Sakano et al., arXiv:1205.3005)."}, "notes": ["The bands, and so the gap, were made self-consistent with spin–orbit coupling, with no atom moved.", "The crystal has an inversion, which with time reversal keeps every level twofold, so no band's spins are split.", "Coordinates of k are in the reciprocal axes of the conventional cell.", "The remaining notes are on the crystal's structure and ground state.", "The gap in r²SCAN is typically 20 to 30% too narrow, by our tests."], "values": {"r²SCAN_gap_without_the_coupling_eV": 5.34, "r²SCAN_gap_with_the_coupling_eV": 5.34, "valence_top_at": "Γ", "conduction_bottom_at": "near k = (0, 0.25, 0)", "valence_spin_splitting_meV": 0, "valence_spin_splitting_coefficient_α_eV_Å": 0, "conduction_spin_splitting_meV": 0, "conduction_spin_splitting_coefficient_α_eV_Å": 0}, "structure": {"cell": {"a": 5.277, "b": 11.952, "c": 8.048, "beta": 100.59}, "sites": [["Mg", "4e", 0.1047, 0.2457, 0.1594], ["Mg", "4e", 0.3395, 0.5779, 0.1163], ["S", "4e", 0.0762, 0.5183, 0.7426], ["S", "4e", 0.4923, 0.6764, 0.5056], ["O", "4e", 0.0427, 0.5996, 0.2597], ["O", "4e", 0.1077, 0.0805, 0.6596], ["O", "4e", 0.277, 0.7338, -0.009], ["O", "4e", 0.255, 0.2396, 0.9248], ["O", "4e", 0.3273, 0.5131, 0.8732], ["O", "4e", 0.4605, 0.1608, 0.1763]], "relaxed_in": "r²SCAN", "starting_structure": "a calculated one from the Materials Project"}, "ground_state": {"method": "r²SCAN", "program": "dft", "energy_above_hull_meV_per_atom": 91, "magnetic_order": "none"}, "notes_on_the_results": {"notes": ["Without the coupling, neither edge is a threefold level that lies clear of the other bands, so no split-off energy is given.", "The remaining notes are on the crystal's structure and ground state.", "Another structure of this formula, one from the Materials Project in space group R-3, lies 15 meV per atom below the crystal."]}, "run_times": {"this_property": ["r²SCAN+SOC single point with band energies (40 atoms, 24 k-points, with a search for the band edges over many further k-points): 20 s on 16 vCPUs (AMD EPYC)."]}}